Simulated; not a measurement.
{"formula": "Sr4GeN4", "space_group": "C2/c", "property": "relaxed structure and formation energy", "method": {"name": "r²SCAN", "program": "dft", "known_error": "On compounds other than oxides and halides in our tests, it missed measured formation enthalpies by 0.06 eV per atom and volumes by 1.6% on average. Its competing phases and elements may have used any of our builds. Put on one zero, their energies agreed within 0.13 meV per atom in nine of ten, but about one magnetic run in fifty ended in another state."}, "notes": ["A learned potential took the relaxation's first steps, and DFT finished it. No distortion of lower symmetry was looked for, except any that an order of spins or orbitals brings, so the crystal may be unstable against one.", "The hull is built from a list of measured and predicted phases of these elements, in the same method. Most of those were relaxed by a learned potential and then loosely by DFT, which in a few left the potential's cell as it was.", "A label such as Sr1 counts that element's sites, in the structure's order.", "The formation energy is relative to fcc Sr (ferromagnetic in r²SCAN, unlike the real metal; the moments lower that metal by about 8 meV per Sr atom), diamond Ge and N₂ molecules.", "The relaxed crystal is itself among the listed phases, one from the Materials Project.", "The gap in r²SCAN is typically 20 to 30% too narrow, by our tests."], "caution": "Some of these results are doubtful; see the notes after them.", "values": {"formation_energy_eV_per_atom": -0.765, "energy_above_hull_meV_per_atom": 24, "cohesive_energy_eV_per_atom": 4.12, "band_gap_eV": 1.41, "gap_is_direct": false, "least_direct_gap_eV": 1.5, "density_g_per_cm3": 4.87, "volume_Å3_per_atom": 18.17, "magnetic_order": "none", "dimensions_of_bonding": 3, "is_polar": false, "nearest_neighbours_Å": {"Ge–N": 1.91, "Sr–N": 2.46}, "neighbours": {"Sr1": "5 N at 2.46 to 2.81 Å [distorted SrN₅ square pyramid]", "Sr2": "5 N at 2.51 to 2.82 Å", "Ge": "4 N (2 at 1.91 and 2 at 1.93 Å) [GeN₄ tetrahedron, angles 99 to 116°]", "N1": "1 Ge at 1.93 Å and 5 Sr at 2.46 to 2.81 Å", "N2": "1 Ge at 1.91 Å and 5 Sr at 2.55 to 2.82 Å"}, "shortest_distances_of_other_pairs_Å": {"Sr–Ge": 3.22, "Sr–Sr": 3.29}, "lowest_mixture_of_other_formulas": [{"formula": "Sr7GeN6", "space_group": "Pbcn", "share_of_atoms": 0.518, "formation_energy_eV_per_atom": -0.763, "structure_is_from": "the Materials Project"}, {"formula": "Sr5Ge2N6", "space_group": "C2/c", "share_of_atoms": 0.481, "formation_energy_eV_per_atom": -0.806, "structure_is_from": "the Materials Project"}], "energy_above_that_mixture_meV_per_atom": 18}, "structure": {"cell": {"a": 6.715, "b": 11.905, "c": 8.501, "beta": 105.75}, "sites": [["Sr", "8f", 0.1488, 0.1128, 0.4424], ["Sr", "8f", 0.2348, 0.3538, 0.1332], ["Ge", "4e", 0, 0.6247, 0.25], ["N", "8f", 0.0474, 0.27, 0.5921], ["N", "8f", 0.2461, 0.4602, 0.8397]], "relaxed_in": "r²SCAN", "before_relaxation": {"source": "a calculated one from the Materials Project", "space_group": "C2/c", "cell": {"a": 6.767, "b": 12.012, "c": 8.576, "beta": 105.84}, "sites": [["Sr", "8f", 0.1493, 0.1131, 0.4436], ["Sr", "8f", 0.2347, 0.3531, 0.1331], ["Ge", "4e", 0, 0.624, 0.25], ["N", "8f", 0.0472, 0.2699, 0.5919], ["N", "8f", 0.2472, 0.4607, 0.8398]]}}, "notes_on_the_results": {"notes": ["Through its 5 N, Sr1 shares edges with 6 Sr and 1 Ge, and corners with 8 Sr (Sr–N–Sr 97 to 179°) and 3 Ge. Through its 5 N, Sr2 shares edges with 5 Sr and 2 Ge, and corners with 10 Sr (Sr–N–Sr 97 to 179°) and 1 Ge. Through its 4 N, Ge shares edges with 6 Sr, and corners with 8 Sr.", "The crystal lies 24 meV per atom above another structure of this formula, one from OQMD in space group P2_1/c. That structure has a formation energy of −0.789 eV per atom and 18.3 Å³ per atom, and is listed with 36 atoms in its primitive cell. On its own mesh of k-points, that structure's gap is 1.2 eV in r²SCAN.", "No moments survive from a start with parallel spins.", "The band gap is indirect, from the zone-boundary point k = (0.5, 0.5, −0.5) to Γ. The least direct gap lies at Γ. Here k is in the reciprocal axes of the conventional cell."]}, "run_times": {"relaxation_and_ground_state": ["The learned potential PET-MAD, first guess at the structure, which DFT may not use (18 atoms): 9 s on 4 vCPUs (AMD EPYC).", "r²SCAN single point (18 atoms, 30 k-points, spin-polarised): 17 s on 4 vCPUs (AMD EPYC).", "r²SCAN single point (18 atoms, 120 k-points): 8 s on 16 vCPUs (AMD EPYC).", "r²SCAN relaxation (18 atoms, 30 k-points, 5 steps): 11 s on 16 vCPUs (AMD EPYC).", "r²SCAN single point with band energies, 2 runs (18 atoms, 30 k-points): 7 s (bands at 30 k-points) and 10 s (bands at 77 k-points) on 16 vCPUs (AMD EPYC).", "Together these used 11 vCPU-minutes."]}}